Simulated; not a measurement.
{"property": "binding energies and charge levels of a defect pair", "host": "monoclinic HfO₂", "formula": "HfO2", "space_group": "P2_1/c", "defect": "S on a site of O next to Sc on a site of Hf", "symbol": "S_O–Sc_Hf", "method": "The defects' values and the gaps are calculated by DFT, and not measured. The main ones are the hybrid HSE06's, with PBE0's and r²SCAN's beside them where those were obtained. The program is the DFT code, a plane-wave PAW code, at 420 eV, with one mean-value k-point in each supercell. In every functional the cell is held at r²SCAN's lattice, and the host's sites and the distances between them are r²SCAN's. At each charge r²SCAN relaxed many starts in the small cell (sites, bonds made or broken, spins and random moves), and the best of those in the main cell. HSE06 then relaxed the best few at the charges that might be stable, with further starts where a carrier might settle on one atom. PBE0, whose gap is wider, relaxed HSE06's lowest states again. Charged cells have Kumagai and Oba's correction (Phys. Rev. B 89, 195205), by our own code, with the static permittivity. Band edges are the perfect crystal's in the same functional, a hybrid's from a coarse mesh plus r²SCAN's change to a fine one, and they aren't shifted to the measured gap. As a check of the size, r²SCAN's lowest structures were relaxed again in the large cell. There is no spin–orbit coupling, dispersion term or vibrational energy. Each run's spin is collinear and fixed. Open shells with no net spin were tried only on dangling bonds in a covalent crystal, or where some moments had turned over by themselves. Holes on separate anions were mostly tried only with parallel spins, so their net spin is undecided.", "known_error": "Against 60 measured levels of pairs, most of them in Si and none a deep one in an oxide, this method's HSE06 missed by 0.09 eV on average and by at most 0.42, so close levels or spins may be in the wrong order, and 14 of the 60 came out metastable or at or beyond a band's edge. Against 18 measured binding energies HSE06 missed by 0.21 eV on average and by at most 0.74, nearly always binding too strongly. Other functionals' values weren't checked against measurements. Levels in wide-gap oxides and nitrides are probably less sure, since they move with the share of exact exchange. The large cell moved about 95% of r²SCAN's levels and bindings by 0.09 eV or less, though it tends to move a layered host's further. Searching 61 defects again, with three times the random moves, found a lower state in HSE06 for 5 of them, by 0.2 to 0.5 eV, and at 7 of 183 stable charges.", "definitions": "The two parts are nearest neighbours of their kinds of site, and an interstitial lies beside its partner or on an atom beside it. A binding energy is the separate parts' energy less the pair's, so it's positive where they attract. At a fixed charge the parts share it in the cheapest way that their counted states allow, which may leave a hole (h⁺) or an electron (e⁻) to the crystal. At a given Fermi level each has its own stable charge, and electrons come and go at that level. A neutral defect is the lowest of its neutral state and its charged ones with their carriers given to the crystal, at the band's edge or self-trapped. Each charge has the lowest sites, shape and spin that were found for it, so a level may join states on unlike sites. Levels are thermodynamic. Stable charges, structures and unlabelled values are HSE06's. A level at or just beyond an edge is of a localised state, and may lie inside the real gap, above all where HSE06's is too narrow. Another functional's values are for the same charges, from its own valence band, and may lie outside its own gap. They're left out where no such state was obtained in it, or its lowest isn't counted. A state isn't counted if a carrier has over 30% of its weight spread on the far half of the atoms, so shallow, hydrogen-like levels are missing, and such a donor or acceptor shows as charged across the gap. Nor is one in which the host breaks down at an extreme charge, by joining its anions with more holes than the parts bring or by further atoms leaving their sites, though most that have a milder charge's shape do count, as do most pairs with v_O at +2. Such states weren't searched in full. A state's energy is its cell's less the perfect cell's, with its electrons exchanged at the valence band's top and no reservoir for its atoms. Its nearest atoms are in Å from its middle. An atom's moment is the spin in its share of the cell, which can be a neighbour's dangling bond's. A small v is a vacancy.", "notes_with_values_in_HSE06_unless_they_name_another_method": ["Some of these results are doubtful; see the notes after them."], "band_gap_eV": {"HSE06": 5.69, "PBE0": 6.45, "r2SCAN": 4.59}, "binding_energies": {"at_fixed_charge": [{"reaction": "S_O(+8) + Sc_Hf(-1) → S_O–Sc_Hf(+7)", "doubt": "Undecided, since in HSE06 it would move by -2.4 eV with the rearranged states that aren't counted.", "binding_eV": {"HSE06": 2.37, "PBE0": 2.38, "r2SCAN": 2.26, "r2SCAN_in_the_large_cell": 2.14}}, {"reaction": "S_O(+6) + Sc_Hf(-1) → S_O–Sc_Hf(+5)", "doubt": "Undecided, since in HSE06 it would move by -1.4 eV with the rearranged states that aren't counted.", "binding_eV": {"HSE06": 2.05, "PBE0": 2.06, "r2SCAN": 1.99, "r2SCAN_in_the_large_cell": 1.86}}, {"reaction": "S_O(+4) + Sc_Hf(-1) → S_O–Sc_Hf(+3)", "binding_eV": {"HSE06": 1.46, "PBE0": 1.48, "r2SCAN": 1.44, "r2SCAN_in_the_large_cell": 1.42}}, {"reaction": "S_O(+2) + Sc_Hf(-1) → S_O–Sc_Hf(+1)", "binding_eV": {"HSE06": 0.99, "PBE0": 1.0, "r2SCAN": 0.97, "r2SCAN_in_the_large_cell": 0.97}}, {"reaction": "S_O(0) + Sc_Hf(-1) → S_O–Sc_Hf(-1)", "binding_eV": {"HSE06": 0.33, "PBE0": 0.33, "r2SCAN": 0.31, "r2SCAN_in_the_large_cell": 0.32}}], "by_fermi_level_in_HSE06": [{"fermi_level": "the host's own trapped hole's", "reaction": "S_O(+8) + Sc_Hf(+1) + 2 e⁻ → S_O–Sc_Hf(+7)", "doubt": "Undecided, since in HSE06 it would move by -1.9 eV with the rearranged states that aren't counted.", "binding_eV": {"HSE06": 1.76}}, {"fermi_level": "mid-gap", "reaction": "S_O(0) + Sc_Hf(-1) → S_O–Sc_Hf(-1)", "binding_eV": {"HSE06": 0.33}}, {"fermi_level": "the conduction band's bottom", "reaction": "S_O(-1) + Sc_Hf(-1) → S_O–Sc_Hf(-1) + e⁻", "binding_eV": {"HSE06": 0.21}}], "between_neutral_defects_in_HSE06": {"binding_eV": {"HSE06": 1.59}, "with_their_carriers_in_the_crystal": []}}, "stable_charges_in_HSE06": [7, 5, 3, 1, -1], "charge_transition_levels": [{"transition": "(+7/+5)", "above_valence_band_eV": {"HSE06": 0.58, "PBE0": 0.95, "r2SCAN": -0.21, "r2SCAN_in_the_large_cell": -0.15}, "below_conduction_band_in_HSE06_eV": 5.11}, {"transition": "(+5/+3)", "above_valence_band_eV": {"HSE06": 1.31, "PBE0": 1.69, "r2SCAN": 0.49, "r2SCAN_in_the_large_cell": 0.45}, "below_conduction_band_in_HSE06_eV": 4.38}, {"transition": "(+3/+1)", "above_valence_band_eV": {"HSE06": 1.7, "PBE0": 2.08, "r2SCAN": 0.91, "r2SCAN_in_the_large_cell": 0.91}, "below_conduction_band_in_HSE06_eV": 3.99}, {"transition": "(+1/-1)", "above_valence_band_eV": {"HSE06": 2.36, "PBE0": 2.74, "r2SCAN": 1.56, "r2SCAN_in_the_large_cell": 1.57}, "below_conduction_band_in_HSE06_eV": 3.33}], "levels_of_metastable_charges_between": [{"transition": "(+7/+6)", "above_valence_band_eV": {"HSE06": 1.59, "r2SCAN": 0.69}, "below_conduction_band_in_HSE06_eV": 4.1}, {"transition": "(+5/+4)", "above_valence_band_eV": {"HSE06": 1.91, "r2SCAN": 0.9}, "below_conduction_band_in_HSE06_eV": 3.78}, {"transition": "(+4/+3)", "above_valence_band_eV": {"HSE06": 0.71, "r2SCAN": 0.09}, "below_conduction_band_in_HSE06_eV": 4.97}, {"transition": "(+3/+2)", "above_valence_band_eV": {"HSE06": 2.13, "r2SCAN": 1.18}, "below_conduction_band_in_HSE06_eV": 3.56}, {"transition": "(+2/+1)", "above_valence_band_eV": {"HSE06": 1.27, "r2SCAN": 0.63}, "below_conduction_band_in_HSE06_eV": 4.42}, {"transition": "(+1/0)", "above_valence_band_eV": {"HSE06": 2.89, "r2SCAN": 1.96}, "below_conduction_band_in_HSE06_eV": 2.79}, {"transition": "(0/-1)", "above_valence_band_eV": {"HSE06": 1.82, "r2SCAN": 1.15}, "below_conduction_band_in_HSE06_eV": 3.87}], "parts_alone": {"S_O": {"stable_charges_in_HSE06": [8, 6, 4, 2, 0, -1], "charge_transition_levels": [{"transition": "(+8/+6)", "above_valence_band_eV": {"HSE06": 0.42, "PBE0": 0.8, "r2SCAN": -0.34, "r2SCAN_in_the_large_cell": -0.28}, "below_conduction_band_in_HSE06_eV": 5.27}, {"transition": "(+6/+4)", "above_valence_band_eV": {"HSE06": 1.02, "PBE0": 1.39, "r2SCAN": 0.22, "r2SCAN_in_the_large_cell": 0.23}, "below_conduction_band_in_HSE06_eV": 4.67}, {"transition": "(+4/+2)", "above_valence_band_eV": {"HSE06": 1.46, "PBE0": 1.84, "r2SCAN": 0.67, "r2SCAN_in_the_large_cell": 0.69}, "below_conduction_band_in_HSE06_eV": 4.22}, {"transition": "(+2/0)", "above_valence_band_eV": {"HSE06": 2.02, "PBE0": 2.41, "r2SCAN": 1.23, "r2SCAN_in_the_large_cell": 1.24}, "below_conduction_band_in_HSE06_eV": 3.66}, {"transition": "(0/-1)", "above_valence_band_eV": {"HSE06": 5.57, "PBE0": 5.98, "r2SCAN": 4.71}, "below_conduction_band_in_HSE06_eV": 0.12}], "levels_of_metastable_charges_between": [{"transition": "(+8/+7)", "above_valence_band_eV": {"HSE06": 1.33, "r2SCAN": 0.43}, "below_conduction_band_in_HSE06_eV": 4.35}, {"transition": "(+6/+5)", "above_valence_band_eV": {"HSE06": 1.72, "r2SCAN": 0.73}, "below_conduction_band_in_HSE06_eV": 3.97}, {"transition": "(+5/+4)", "above_valence_band_eV": {"HSE06": 0.32, "r2SCAN": -0.29}, "below_conduction_band_in_HSE06_eV": 5.37}, {"transition": "(+4/+3)", "above_valence_band_eV": {"HSE06": 2.04, "PBE0": 2.42, "r2SCAN": 1.09, "r2SCAN_in_the_large_cell": 1.15}, "below_conduction_band_in_HSE06_eV": 3.64}, {"transition": "(+3/+2)", "above_valence_band_eV": {"HSE06": 0.88, "PBE0": 1.25, "r2SCAN": 0.25, "r2SCAN_in_the_large_cell": 0.24}, "below_conduction_band_in_HSE06_eV": 4.8}, {"transition": "(+2/+1)", "above_valence_band_eV": {"HSE06": 2.51, "PBE0": 2.9, "r2SCAN": 1.58, "r2SCAN_in_the_large_cell": 1.61}, "below_conduction_band_in_HSE06_eV": 3.18}, {"transition": "(+1/0)", "above_valence_band_eV": {"HSE06": 1.54, "PBE0": 1.92, "r2SCAN": 0.88, "r2SCAN_in_the_large_cell": 0.87}, "below_conduction_band_in_HSE06_eV": 4.15}]}, "Sc_Hf": {"stable_charges_in_HSE06": [1, 0, -1], "charge_transition_levels": [{"transition": "(+1/0)", "above_valence_band_eV": {"HSE06": 0.27, "PBE0": 0.65}, "below_conduction_band_in_HSE06_eV": 5.42}, {"transition": "(0/-1)", "above_valence_band_eV": {"HSE06": 0.56, "PBE0": 0.94}, "below_conduction_band_in_HSE06_eV": 5.13}]}}, "states": [{"method": "HSE06", "charge": 7, "stable_for_fermi_levels_eV": [0.0, 0.58], "net_spin_μB": 0, "structure": "One O lies between the sites, with 1 S at 1.45 Å, 2 Hf at 2.22 to 2.74 Å and 7 O at 2.38 to 2.87 Å. One S lies between the sites, with 4 O at 1.45 to 1.48 Å, 3 Hf at 2.78 to 3.00 Å and 1 Sc at 2.85 Å. One Sc lies 0.53 Å from a 7-fold site of Hf, with 6 O at 1.95 to 2.37 Å and 1 S at 2.85 Å. A 3-fold site of O is empty, 1.11 Å from the O, 2.51 Å from the S and 4.84 Å from the Sc. A 3-fold site of O is empty, 4.06 Å from the O, 2.70 Å from the S and 2.44 Å from the Sc. The two empty sites are 5.06 Å apart. Of the host's other atoms, these have drawn apart: O–Hf from 2.04 to 2.93 Å and O–Hf from 2.16 to 2.82 Å.", "energy_eV": {"HSE06": 13244.382}, "of_which_Kumagai_Oba_correction_eV": 4.075, "nearest_atoms": ["O 0.14 1.34 0.78", "S 0.47 0.28 -0.14", "Sc -1.54 -1.35 -1.33", "O 0.03 0.41 -1.52", "O -0.12 -0.98 0.35", "O 1.94 0.09 -0.18", "O -1.79 -2.73 -2.69", "O -2.15 -2.82 -0.04", "O -2.63 -0.08 -0.16", "O -2.14 -0.15 -2.87", "O 2.66 -2.63 -0.24", "O 2.22 2.42 2.44", "Hf -1.93 1.01 1.50", "Hf 1.54 3.69 0.80", "Hf 1.98 -3.97 -1.78", "Hf 0.98 1.28 3.68", "O -0.72 0.29 3.00", "O 1.02 -2.93 -3.30", "Hf 1.66 -1.88 1.29", "O 0.79 2.96 -1.05", "O -0.32 4.43 0.75", "O -2.18 2.43 -0.02", "O 0.14 -4.77 -1.84", "O -0.25 2.79 4.21", "Hf 2.10 1.66 -1.91", "O 0.30 -3.21 1.64"], "next_state_found": {"method": "HSE06", "higher_by_eV": {"HSE06": 0.22}, "net_spin_μB": 0, "structure": "One O lies between the sites, with 1 S at 1.46 Å, 2 Hf at 2.26 to 2.84 Å, 6 O at 2.34 to 2.88 Å and 1 Sc at 2.88 Å. One S lies between the sites, with 4 O at 1.46 to 1.49 Å, 3 Hf at 2.80 to 2.89 Å and 1 Sc at 3.11 Å. One Sc lies 0.33 Å from a 7-fold site of Hf, with 6 O at 1.98 to 2.38 Å and 1 S at 3.11 Å. A 3-fold site of O is empty, 1.95 Å from the O, 2.46 Å from the S and 4.79 Å from the Sc. A 3-fold site of O is empty, 1.02 Å from the O, 2.12 Å from the S and 2.34 Å from the Sc. The two empty sites are 2.83 Å apart. Of the host's other atoms, these have drawn apart: O–Hf from 2.16 to 2.95 Å."}}, {"method": "HSE06", "charge": 6, "stable_for_fermi_levels_eV": null, "net_spin_μB": 1, "structure": "One S lies between the sites, with 5 O at 1.59 to 1.71 Å, 3 Hf at 2.64 to 3.11 Å and 1 Sc at 2.96 Å. One Sc lies 0.36 Å from a 7-fold site of Hf, with 6 O at 2.03 to 2.26 Å and 1 S at 2.96 Å. A 3-fold site of O is empty, 3.31 Å from the S and 2.35 Å from the Sc. Those two atoms are 2.96 Å apart. Of the host's other atoms, these have drawn apart: O–Hf from 2.16 to 3.16 Å and Hf–O from 2.14 to 3.00 Å. Its largest moments, in μB, are 0.38 on S, 0.15 on O, 0.14 on O and 0.12 on O.", "energy_eV": {"HSE06": 13245.971}, "of_which_Kumagai_Oba_correction_eV": 2.87}, {"method": "HSE06", "charge": 5, "stable_for_fermi_levels_eV": [0.58, 1.31], "net_spin_μB": 0, "structure": "One Sc lies 0.63 Å from a 7-fold site of Hf, with 7 O at 1.97 to 2.77 Å and 1 S at 2.81 Å. One S lies between the sites, with 3 O at 1.52 to 1.57 Å, 3 Hf at 2.79 to 3.03 Å and 1 Sc at 2.81 Å. A 3-fold site of O is empty, 2.52 Å from the Sc and 2.71 Å from the S. Those two atoms are 2.81 Å apart. Of the host's other atoms, these have drawn apart: Hf–O from 2.04 to 2.92 Å.", "energy_eV": {"HSE06": 13245.537}, "of_which_Kumagai_Oba_correction_eV": 1.908, "nearest_atoms": ["Sc -1.38 -0.37 -0.57", "S 1.40 -0.04 -0.84", "O 0.45 1.11 -1.11", "O 0.57 -0.91 0.10", "O 2.32 0.67 0.22", "O -1.50 -1.77 -1.96", "O -2.20 0.96 0.65", "O -1.91 -1.83 0.75", "O -1.94 0.84 -2.14", "Hf -1.35 2.10 2.22", "Hf 1.86 -0.82 1.95", "O -0.34 1.04 3.72", "O 3.22 0.92 -2.13", "O 0.52 2.91 2.31", "O 0.47 -2.07 2.46", "O -4.01 -1.19 -0.27", "Hf 2.25 2.61 -1.03", "O 1.37 -2.16 -2.75", "O 3.07 -1.83 0.66", "O 2.41 0.79 3.04"], "next_state_found": {"method": "HSE06", "higher_by_eV": {"HSE06": 0.18}, "net_spin_μB": 0, "structure": "One O lies between the sites, with 1 S at 1.54 Å, 2 Hf at 2.18 to 2.74 Å and 5 O at 2.40 to 2.77 Å. One S lies between the sites, with 3 O at 1.53 to 1.54 Å and 5 Hf at 2.82 to 3.05 Å. One Sc lies on a 7-fold site of Hf, with 6 O at 2.00 to 2.44 Å. A 3-fold site of O is empty, 1.10 Å from the O, 2.29 Å from the S and 4.73 Å from the Sc. A 3-fold site of O is empty, 1.93 Å from the O, 2.70 Å from the S and 2.31 Å from the Sc. The two empty sites are 2.83 Å apart."}}, {"method": "HSE06", "charge": 4, "stable_for_fermi_levels_eV": null, "net_spin_μB": 1, "structure": "One Sc lies 0.51 Å from a 7-fold site of Hf, with 6 O at 1.97 to 2.40 Å and 1 S at 2.57 Å. One S lies between the sites, with 2 O at 1.54 to 1.55 Å, 1 Sc at 2.57 Å and 3 Hf at 2.75 to 3.13 Å. A 3-fold site of O is empty, 2.46 Å from the Sc and 1.94 Å from the S. Those two atoms are 2.57 Å apart. Its largest moments, in μB, are 0.51 on S, 0.12 on O and 0.12 on O.", "energy_eV": {"HSE06": 13247.444}, "of_which_Kumagai_Oba_correction_eV": 1.238}, {"method": "HSE06", "charge": 3, "stable_for_fermi_levels_eV": [1.31, 1.7], "net_spin_μB": 0, "structure": "One Sc lies 0.44 Å from a 7-fold site of Hf, with 6 O at 2.01 to 2.40 Å and 1 S at 2.48 Å. One S lies between the sites, with 2 O at 1.62 to 1.63 Å, 1 Sc at 2.48 Å and 4 Hf at 2.65 to 3.16 Å. A 3-fold site of O is empty, 2.40 Å from the Sc and 1.87 Å from the S. Those two atoms are 2.48 Å apart.", "energy_eV": {"HSE06": 13248.158}, "of_which_Kumagai_Oba_correction_eV": 0.659, "nearest_atoms": ["Sc -1.42 -0.34 0.38", "S 0.68 -0.37 -0.95", "O 0.30 -1.84 -0.37", "O 0.54 -0.81 -2.51", "O -2.69 -1.55 1.35", "O -2.14 1.19 1.53", "O -0.26 -0.92 2.04", "O 2.67 1.12 1.34", "O -1.75 1.13 -1.12", "O -2.12 -1.46 -1.32", "Hf 2.02 2.40 -0.25", "Hf 1.47 -0.05 2.60", "O 1.19 1.58 -2.02", "Hf 2.55 0.10 -2.76", "O 0.15 3.14 -0.31", "O 3.08 -1.47 -1.37", "O 0.30 1.54 3.13", "O 2.53 -1.53 1.27"], "next_state_found": {"method": "HSE06", "higher_by_eV": {"HSE06": 0.09}, "net_spin_μB": 0, "structure": "One S lies between the sites, with 2 O at 1.60 to 1.64 Å, 1 Sc at 2.50 Å and 3 Hf at 2.56 to 3.09 Å. One Sc lies 0.34 Å from a 7-fold site of Hf, with 7 O at 2.04 to 2.37 Å and 1 S at 2.50 Å. A 3-fold site of O is empty, 1.98 Å from the S and 3.95 Å from the Sc. Those two atoms are 2.50 Å apart."}}, {"method": "HSE06", "charge": 2, "stable_for_fermi_levels_eV": null, "net_spin_μB": 1, "structure": "One Sc lies 0.41 Å from a 7-fold site of Hf, with 6 O at 2.01 to 2.34 Å and 1 S at 2.46 Å. One S lies between the sites, with 1 O at 1.62 Å, 1 Sc at 2.46 Å and 2 Hf at 2.63 to 2.90 Å. A 3-fold site of O is empty, 2.38 Å from the Sc and 1.53 Å from the S. Those two atoms are 2.46 Å apart. Its largest moments, in μB, are 0.56 on S, 0.12 on O and 0.10 on O.", "energy_eV": {"HSE06": 13250.287}, "of_which_Kumagai_Oba_correction_eV": 0.263}, {"method": "HSE06", "charge": 1, "stable_for_fermi_levels_eV": [1.7, 2.36], "net_spin_μB": 0, "structure": "One S lies between the sites, with 1 O at 1.68 Å, 1 Sc at 2.46 Å and 2 Hf at 2.51 to 2.61 Å. One Sc lies 0.31 Å from a 7-fold site of Hf, with 6 O at 2.01 to 2.28 Å and 1 S at 2.46 Å. A 3-fold site of O is empty, 1.28 Å from the S and 2.33 Å from the Sc. Those two atoms are 2.46 Å apart.", "energy_eV": {"HSE06": 13251.555}, "of_which_Kumagai_Oba_correction_eV": 0.04, "nearest_atoms": ["S 0.29 -0.83 0.58", "Sc -0.81 1.30 0.06", "O 0.20 0.30 1.82", "O -1.37 2.60 -1.38", "O -1.78 2.63 1.28", "O 1.09 2.10 0.33", "O -1.68 0.01 -1.57", "Hf -0.29 -1.17 -2.62", "O -2.29 -0.06 1.13", "Hf 2.49 -1.63 -0.32", "O 1.48 -2.10 -2.12", "O 1.20 -3.22 0.27", "Hf -1.17 -1.21 2.70", "O 0.92 0.38 -3.17", "O 0.60 -2.25 2.98", "O 2.98 -0.08 1.05", "O -1.24 -2.63 -1.31", "O -1.81 -2.68 1.29", "O 3.33 -0.04 -1.55"], "next_state_found": {"method": "HSE06", "higher_by_eV": {"HSE06": 0.07}, "net_spin_μB": 0, "structure": "One S lies between the sites, with 1 O at 1.68 Å, 1 Sc at 2.39 Å and 2 Hf at 2.62 to 2.84 Å. One Sc lies 0.39 Å from a 7-fold site of Hf, with 6 O at 2.04 to 2.35 Å and 1 S at 2.39 Å. A 3-fold site of O is empty, 1.46 Å from the S and 2.36 Å from the Sc. Those two atoms are 2.39 Å apart."}}, {"method": "HSE06", "charge": 0, "stable_for_fermi_levels_eV": null, "net_spin_μB": 1, "structure": "One Sc lies 0.33 Å from a 7-fold site of Hf, with 6 O at 2.05 to 2.39 Å and 1 S at 2.41 Å. One S lies 0.96 Å from a 3-fold site of O, with 8 O at 2.35 to 3.00 Å, 1 Sc at 2.41 Å and 3 Hf at 2.44 to 2.85 Å. Those two atoms are 2.41 Å apart. Its largest moments, in μB, are 0.53 on S and 0.28 on O.", "energy_eV": {"HSE06": 13254.45}, "of_which_Kumagai_Oba_correction_eV": 0}, {"method": "HSE06", "charge": -1, "stable_for_fermi_levels_eV": [2.36, 5.69], "net_spin_μB": 0, "structure": "One Sc lies 0.36 Å from a 7-fold site of Hf, with 6 O at 2.02 to 2.59 Å and 1 S at 2.35 Å. One S lies 0.64 Å from a 3-fold site of O, with 1 Sc at 2.35 Å, 3 Hf at 2.38 to 3.05 Å and 8 O at 2.71 to 3.03 Å. Those two atoms are 2.35 Å apart.", "energy_eV": {"HSE06": 13256.267}, "of_which_Kumagai_Oba_correction_eV": 0.153, "nearest_atoms": ["Sc -0.51 -1.05 0.18", "S 0.51 1.05 -0.18", "O 1.34 -1.87 0.35", "O -1.58 -2.42 1.27", "O -1.10 -2.28 -1.39", "O -2.06 0.31 1.04", "O 0.21 -0.36 2.20", "Hf 2.70 1.94 -0.39", "Hf 0.02 1.45 -2.62", "O -1.61 0.33 -1.72", "O 1.51 3.57 0.22", "O -1.07 3.04 -1.44", "O 1.82 2.47 -2.30"], "next_state_found": {"method": "HSE06", "higher_by_eV": {"HSE06": 0.07}, "net_spin_μB": 0, "structure": "One S lies 0.68 Å from a 3-fold site of O, with 1 Sc at 2.36 Å, 3 Hf at 2.36 to 3.06 Å and 8 O at 2.68 to 3.02 Å. One Sc lies on a 7-fold site of Hf, with 6 O at 2.08 to 2.23 Å and 1 S at 2.36 Å. Those two atoms are 2.36 Å apart."}}, {"method": "HSE06", "charge": -2, "stable_for_fermi_levels_eV": null, "net_spin_μB": 1, "structure": "One S lies 0.63 Å from a 3-fold site of O, with 1 Sc at 2.35 Å, 3 Hf at 2.40 to 3.07 Å and 8 O at 2.71 to 3.07 Å. One Sc lies 0.33 Å from a 7-fold site of Hf, with 6 O at 2.03 to 2.56 Å and 1 S at 2.35 Å. Those two atoms are 2.35 Å apart. Its largest moments, in μB, are 0.31 on Hf.", "energy_eV": {"HSE06": 13261.999}, "of_which_Kumagai_Oba_correction_eV": 0.438}, {"method": "HSE06", "charge": -3, "stable_for_fermi_levels_eV": null, "net_spin_μB": 0, "structure": "One S lies 0.60 Å from a 3-fold site of O, with 1 Sc at 2.35 Å, 3 Hf at 2.42 to 3.10 Å and 8 O at 2.68 to 3.07 Å. One Sc lies 0.32 Å from a 7-fold site of Hf, with 6 O at 2.03 to 2.55 Å and 1 S at 2.35 Å. Those two atoms are 2.35 Å apart.", "energy_eV": {"HSE06": 13267.923}, "of_which_Kumagai_Oba_correction_eV": 0.913}, {"method": "HSE06", "charge": -4, "stable_for_fermi_levels_eV": null, "net_spin_μB": 1, "structure": "One S lies 0.74 Å from a 3-fold site of O, with 1 Sc at 2.39 Å, 3 Hf at 2.46 to 2.99 Å and 8 O at 2.85 to 3.04 Å. One Sc lies between the sites, with 4 O at 2.01 to 2.27 Å and 1 S at 2.39 Å. A 7-fold site of Hf is empty, 1.81 Å from the S and 1.67 Å from the Sc. Those two atoms are 2.39 Å apart. Its largest moments, in μB, are 0.24 on Sc and 0.23 on Hf.", "energy_eV": {"HSE06": 13274.976}, "of_which_Kumagai_Oba_correction_eV": 1.543}, {"method": "HSE06", "charge": -5, "stable_for_fermi_levels_eV": null, "net_spin_μB": 0, "structure": "One S lies 0.32 Å from a 4-fold site of O, with 3 Hf at 2.40 to 2.47 Å, 1 Sc at 2.43 Å and 8 O at 2.65 to 3.02 Å. One Sc lies on a 7-fold site of Hf, with 6 O at 2.03 to 2.34 Å and 1 S at 2.43 Å. Those two atoms are 2.43 Å apart.", "energy_eV": {"HSE06": 13280.759}, "of_which_Kumagai_Oba_correction_eV": 2.371}], "search": {"charges_tried": [-5, -4, -3, -2, -1, 0, 1, 2, 3, 4, 5, 6, 7, 8], "r2SCAN_relaxations_in_the_small_cell": 896, "r2SCAN_relaxations_in_the_main_cell": 100, "HSE06_relaxations": 54}, "host_crystal": {"lattice": "relaxed in r²SCAN", "primitive_cell_Å": ["5.1140 0.0000 -0.0063", "0.0000 5.1815 0.0000", "-0.8642 0.0000 5.2243"], "atoms_Å": ["Hf 0.8923 0.2168 1.5230", "Hf 3.3574 4.9648 3.6950", "Hf 3.7896 2.8075 1.0828", "Hf 0.4602 2.3740 4.1351", "O -0.1845 3.8465 2.7241", "O 4.4343 1.3350 2.4938", "O 4.0022 1.2557 5.1060", "O 0.2476 3.9258 0.1120", "O 1.6318 0.8613 3.4243", "O 2.6180 4.3202 1.7937", "O 2.1859 3.4521 4.4058", "O 2.0639 1.7294 0.8121"], "static_permittivity_in_r2SCAN_xx_yy_zz": [19.8, 18.3, 15.0], "supercells": {"small": {"atoms": 96, "nearest_image_Å": 10.6}, "main": {"atoms": 144, "nearest_image_Å": 12.4, "matrix": [[-1, 2, -1], [1, 2, 1], [2, -1, -1]], "k_point": [0.23, -0.23, -0.208]}, "large": {"atoms": 288, "nearest_image_Å": 15.9}}}, "notes_on_the_results": {"notes_with_values_in_HSE06_unless_they_name_another_method": ["S_O–Sc_Hf(+7) has more of the host's atoms off their sites than at -1, so its further carriers may be held by the rearranged host as much as by the defect.", "S_O–Sc_Hf(+7) has a charge correction of 4.1 eV, so its energy is less sure.", "S_O–Sc_Hf(+7) fits a point charge poorly, so its correction may be off by 0.3 eV, by a rough estimate.", "S_O–Sc_Hf(+5) fits a point charge poorly, so its correction may be off by 0.3 eV, by a rough estimate.", "S_O(+8) moves, in r²SCAN, by -0.21 eV in the large cell, so its energy isn't converged with the size.", "S_O(+8) has a charge correction of 6.5 eV, so its energy is less sure.", "S_O(+8) fits a point charge poorly, so its correction may be off by 0.3 eV, by a rough estimate.", "S_O(+6) has more of the host's atoms off their sites than at 0, so its further carriers may be held by the rearranged host as much as by the defect.", "S_O(+6) has a charge correction of 3.7 eV, so its energy is less sure.", "S_O(+6) fits a point charge poorly, so its correction may be off by 0.2 eV, by a rough estimate.", "S_O(+6) has a state in which atoms of the host have joined or left their sites, which isn't counted, whether the host or a guest holds the further holes. It would lie under the less positive charges for a Fermi level below 1.60 eV. The state that is given lies 1.44 eV above it.", "Sc_Hf(+1) has a state in which atoms of the host have joined or left their sites to take the further holes, which isn't counted. It would lie under the less positive charges for a Fermi level below 0.90 eV. The state that is given lies 0.98 eV above it.", "Sc_Hf(+2) has a state in which atoms of the host have joined or left their sites to take the further holes, which isn't counted. It would lie under the less positive charges for a Fermi level below 0.68 eV.", "The search of S_O–Sc_Hf went no further than +8, its own limit, though its parts alone reach +9 in all, so near the valence band a level may be missing and the binding too weak.", "In HSE06 the host traps a hole by itself, 0.10 eV from the band's edge, so a further one that a defect holds no more than 0.05 eV deeper isn't counted."]}, "run_times": ["search of many r²SCAN relaxations, four at a time, in the small cell, 16 runs (96 atoms): 2,186 to 5,669 s each on 16 vCPUs (AMD EPYC).", "r²SCAN relaxation, in the main cell, 109 runs: 79 to 769 s each on 8 vCPUs (AMD EPYC, Intel Xeon).", "HSE06 band edges, in the primitive cell (12 atoms): 17 s on 32 vCPUs (AMD EPYC).", "r²SCAN band edges, in the primitive cell, 2 runs (12 atoms): 8 to 42 s each on 32 vCPUs (AMD EPYC).", "HSE06 relaxation, in the main cell, 55 runs: 7 to 31 s each on one H100.", "r²SCAN relaxation, in the large cell: 94 s on 32 vCPUs (AMD EPYC).", "r²SCAN relaxation, in the large cell, 6 runs: 7 to 17 s each on one H100.", "PBE0 relaxation, in the main cell, 7 runs: 7 to 15 s each on one H100.", "PBE0 band edges, in the primitive cell (12 atoms): 15 s on 32 vCPUs (AMD EPYC)."]}